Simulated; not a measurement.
{"formula": "In6GaBi2", "space_group": "C2/m", "property": "plasma frequency and Fermi velocity", "method": {"name": "r²SCAN+rVV10", "program": "The DFT code and BoltzTraP2 26.3.1", "known_error": "In our tests on 28 metals, its plasma frequencies missed the measured ones by 13% in the median and were mostly too high, most of all in the magnets Fe and FeSn, at 1.7 and 2.6 times the measured."}, "notes": ["BoltzTraP2 interpolated the bands from 13707 irreducible k-points. The sums over the Fermi surface are at 300 K, without spin–orbit coupling. The plasma frequency is Drude's, unscreened. All electrons are taken to have one mean free path λ, which isn't calculated. Correlations that make electrons heavier are left out."], "caution": "The crystal's structure or ground state is in some doubt; see the notes after the results.", "structure": {"cell": {"a": 13.069, "b": 4.388, "c": 9.93, "beta": 121.06}, "sites": [["In", "4i", 0.0163, 0, 0.6966], ["In", "4i", 0.343, 0, 0.0373], ["In", "4i", 0.3567, 0, 0.3984], ["Ga", "2a", 0, 0, 0], ["Bi", "4i", 0.341, 0, 0.7229]], "relaxed_in": "r²SCAN+rVV10", "starting_structure": "a calculated one from the Alexandria database"}, "values": {"plasma_frequency_eV": 6.02, "rms_fermi_velocity_1e5_m_per_s": 9.06, "resistivity_times_mean_free_path_1e-16_ohm_m2": 13.4, "lowest_plasma_frequency_eV": 5.16, "highest_plasma_frequency_eV": 6.48, "resistivity_times_mean_free_path_along_best_axis_1e-16_ohm_m2": 11.6, "resistivity_times_mean_free_path_along_worst_axis_1e-16_ohm_m2": 17.0}, "ground_state": {"method": "r²SCAN+rVV10", "program": "dft", "energy_above_hull_meV_per_atom": 67, "magnetic_order": "none"}, "notes_on_the_results": {"notes": ["The plasma frequency is 6.48 eV along b, 6.32 at 12° from a and 5.16 at 12° from the normal to the ab plane, with a root mean square of 6.02. On their own k-mesh, these sums have 0.46 states per eV and atom at the Fermi level.", "The resistivity times λ is 11.6 × 10⁻¹⁶ Ω m² along b, 12.6 at 5° from a and 17.0 at 5° from the normal to the ab plane, with a harmonic mean of 13.4.", "The remaining notes are on the crystal's structure and ground state.", "The crystal's relaxation moved far from the starting structure."]}, "run_times": {"this_property": ["r²SCAN+rVV10 single point with band energies, 18 runs (9 atoms, 180 k-points): from 10 s (bands at 88 k-points) to 54 s (bands at 2,284 k-points) on 16 vCPUs (AMD EPYC), summing to 10 min.", "BoltzTraP2, band interpolation and Boltzmann transport, 4 runs (9 atoms): from 7 s (7 bands, 88 irreducible k-points) to 32 s (8 bands, 1,667 irreducible k-points) on 4 vCPUs (AMD EPYC), summing to 68 s.", "BoltzTraP2, band interpolation and Boltzmann transport, 2 runs (9 atoms, 8 bands): 54 s (4,888 irreducible k-points) and 8.5 min (13,707 irreducible k-points) on 32 vCPUs (AMD EPYC).", "Together these used 7.8 vCPU-hours."]}}